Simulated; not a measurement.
{"formula": "Ti6PtGa5", "space_group": "Immm", "property": "plasma frequency and Fermi velocity", "method": {"name": "r²SCAN", "program": "The DFT code and BoltzTraP2 26.3.1", "known_error": "In our tests on 28 metals, its plasma frequencies missed the measured ones by 13% in the median and were mostly too high, most of all in the magnets Fe and FeSn, at 1.7 and 2.6 times the measured."}, "notes": ["BoltzTraP2 interpolated the bands from 3263 irreducible k-points. The sums over the Fermi surface are at 300 K, without spin–orbit coupling, averaged over magnetic domains. The plasma frequency is Drude's, unscreened. All electrons are taken to have one mean free path λ, which isn't calculated. Correlations that make electrons heavier are left out.", "These are the figures of the magnetic order that is given, and can change much with that order.", "The remaining notes are on the crystal's structure and ground state.", "r²SCAN can give a metal moments that are too large, or that the real one lacks, and can choose the wrong order."], "caution": "The crystal's structure or ground state is in some doubt; see the notes after the results.", "structure": {"cell": {"a": 3.933, "b": 7.92, "c": 11.942}, "sites": [["Ti", "4g", 0, 0.2544, 0], ["Ti", "8l", 0, 0.2461, 0.3326], ["Pt", "2b", 0, 0.5, 0.5], ["Ga", "2c", 0.5, 0.5, 0], ["Ga", "4i", 0, 0, 0.1597], ["Ga", "4j", 0.5, 0, 0.3317]], "relaxed_in": "r²SCAN", "starting_structure": "a calculated one from the Alexandria database"}, "values": {"plasma_frequency_eV": 2.02, "rms_fermi_velocity_1e5_m_per_s": 1.97, "resistivity_times_mean_free_path_1e-16_ohm_m2": 26.2, "lowest_plasma_frequency_eV": 1.95, "highest_plasma_frequency_eV": 2.12, "resistivity_times_mean_free_path_along_best_axis_1e-16_ohm_m2": 24.1, "resistivity_times_mean_free_path_along_worst_axis_1e-16_ohm_m2": 28.4}, "ground_state": {"method": "r²SCAN", "program": "dft", "energy_above_hull_meV_per_atom": 6, "magnetic_order": "antiferromagnetic"}, "notes_on_the_results": {"notes": ["The plasma frequency is 2.12 eV along b, 2.00 along c and 1.95 along a, with a root mean square of 2.02. On their own k-mesh, these sums have 0.63 states per eV and atom at the Fermi level.", "The resistivity times λ is 24.1 × 10⁻¹⁶ Ω m² along b, 26.5 along c and 28.4 along a, with a harmonic mean of 26.2.", "The remaining notes are on the crystal's structure and ground state.", "In its magnetic order, a distortion strains the crystal by up to 0.5%, which is averaged out in the structure that is given."]}, "run_times": {"this_property": ["r²SCAN single point with band energies, 17 runs (24 atoms, 240 k-points, spin-polarised): from 86 s (bands at 60 k-points) to 4.4 min (bands at 402 k-points) on 16 vCPUs, summing to 57 min.", "BoltzTraP2, band interpolation and Boltzmann transport, 4 runs (24 atoms, 24 bands): from 4 s (60 irreducible k-points) to 10 s (1,207 irreducible k-points) on 4 vCPUs (Intel Xeon), summing to 23 s.", "BoltzTraP2, band interpolation and Boltzmann transport (24 atoms, 24 bands, 3,263 irreducible k-points): 45 s on 32 vCPUs (AMD EPYC).", "Together these used 16 vCPU-hours."]}}